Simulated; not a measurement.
{"formula": "SrCrO4", "space_group": "I4_1/a", "property": "lattice thermal conductivity", "of": {"temperature_K": 600}, "method": {"name": "the phonons' Boltzmann equation with three-phonon, four-phonon and isotope scattering, and wave-like tunnelling between branches, on forces from r²SCAN", "program": "The DFT code, phono3py 4.13 and FourPhonon 1.3, with our own scripts for the force constants", "known_error": "In our test of r²SCAN near 300 K on 7 crystals with such strongly damped phonons, it was typically a factor of 1.4 from the measured value, and mostly too low."}, "notes": ["The crystal is taken as perfectly ordered, and any mixing of its elements on one kind of site, as in a solid solution, would usually lower the conductivity, and greatly if their masses differ widely.", "The conductivity is a mean over directions, for the perfect lattice as it is at 0 K, whether or not that survives to this temperature.", "The force constants were fitted to the forces in 118 randomly displaced supercells, with Born charges found by perturbation theory with r²SCAN.", "The strongest bonds set the cubic forces' share, which says little of a loosely held atom.", "The carriers' medians are weighted by the heat that each mode carries, and that of the free path needn't be the product of the other two. These medians follow whichever modes still carry the heat, so more scattering can raise them.", "Branches are counted from the lowest at each wavevector.", "The phonons' mesh has 810 wavevectors, and a listed mode's share of the heat is that of all its equivalent wavevectors together. The modes nearest Γ also stand for the longer waves that the mesh misses, so their shares, and those of the lowest frequencies, depend on the mesh. The four-phonon rates are sampled at random, so the lifetime and share of a mode that is scattered mostly that way can be far off.", "Tunnelling between branches is in the conductivity, and is left out of the shares of the heat and of the medians.", "The grains' walls are taken to scatter every phonon. The values by axis within one grain have the bulk crystal's tunnelling.", "Wavevectors q are in the reciprocal axes of the conventional cell.", "The remaining notes are on the crystal's structure and ground state.", "In a chromate or an alkali metal's vanadate, the gap in r²SCAN can be too wide, as four were by 15 to 23% in our tests."], "caution": "Some of these results are doubtful; see the notes after them.", "values": {"conductivity_W_per_m_K": 1.5, "conductivity_by_axis_W_per_m_K": {"a": 1.7, "b": 1.7, "c": 1.3}, "isotopically_pure_conductivity_W_per_m_K": 1.5, "conductivity_in_100_nm_grains_W_per_m_K": 1.4, "conductivity_by_axis_within_one_100_nm_grain_W_per_m_K": {"a": 1.6, "b": 1.6, "c": 1.2}, "frequency_below_which_heat_is_carried_in_100_nm_grains_cm-1": {"50%": 74, "90%": 388}, "percent_of_heat_by_the_lowest_three_branches_in_100_nm_grains": 61, "lattice_thermal_diffusivity_mm2_per_s": 0.57, "isochoric_heat_capacity_MJ_per_m3_K": 2.71, "heat_carriers": {"median_free_path_nm": 3.4, "median_speed_km_per_s": 2.4, "median_lifetime_ps": 1.4, "percent_of_heat_capacity_that_carries_half_the_heat": 1.7}, "frequency_below_which_heat_is_carried_cm-1": {"50%": 67, "90%": 368}, "percent_of_heat_by_frequency_cm-1": {"0 to 100": 68, "100 to 200": 20, "200 to 300": 1, "300 to 400": 2, "400 to 500": 3, "500 to 600": 0, "600 to 700": 0, "700 to 800": 0, "800 to 900": 1, "over 900": 4}, "percent_of_heat_by_branch": {"1": 23, "2": 20, "3": 21, "4": 3, "5": 4, "6": 3, "7 to 36": 26}, "modes_that_carry_the_most_heat": [{"branch": 3, "at": "q = (1/9, 0, 0)", "equivalent_wavevectors": 4, "frequency_cm-1": 39, "speed_km_per_s": 5.6, "lifetime_ps": 5.9, "percent_of_heat": 4.3}, {"branch": 3, "at": "q = (1/9, 0, 1/5)", "equivalent_wavevectors": 8, "frequency_cm-1": 49, "speed_km_per_s": 5.3, "lifetime_ps": 3.6, "percent_of_heat": 3.8}, {"branch": 1, "at": "q = (1/9, 0, 0)", "equivalent_wavevectors": 4, "frequency_cm-1": 19, "speed_km_per_s": 3.9, "lifetime_ps": 7.9, "percent_of_heat": 2.8}, {"branch": 1, "at": "q = (1/9, 1/9, 0)", "equivalent_wavevectors": 4, "frequency_cm-1": 26, "speed_km_per_s": 3.9, "lifetime_ps": 8.9, "percent_of_heat": 2.5}, {"branch": 3, "at": "q = (0, 0, 1/5)", "equivalent_wavevectors": 2, "frequency_cm-1": 28, "speed_km_per_s": 5.2, "lifetime_ps": 9.2, "percent_of_heat": 2.0}, {"branch": 2, "at": "q = (1/9, 0, 1/5)", "equivalent_wavevectors": 8, "frequency_cm-1": 28, "speed_km_per_s": 3.2, "lifetime_ps": 5.2, "percent_of_heat": 1.9}, {"branch": 2, "at": "q = (1/9, 0, 0)", "equivalent_wavevectors": 4, "frequency_cm-1": 22, "speed_km_per_s": 3.0, "lifetime_ps": 8.6, "percent_of_heat": 1.9}, {"branch": 3, "at": "q = (1/9, 1/9, 1/5)", "equivalent_wavevectors": 8, "frequency_cm-1": 61, "speed_km_per_s": 4.9, "lifetime_ps": 2.2, "percent_of_heat": 1.8}], "heat_capacity_weighted_anharmonic_linewidth_percent_of_frequency": 5.5, "cubic_forces_at_classical_thermal_displacements_percent_of_harmonic": 20, "four_phonon_percent_of_heat_carrying_phonons_scattering": 23, "tunnelling_percent_of_conductivity": 30}, "structure": {"origin_choice": 2, "cell": {"a": 5.189, "c": 12.325}, "sites": [["Sr", "4a", 0, 0.25, 0.125], ["Cr", "4b", 0, 0.25, 0.625], ["O", "16f", 0.1067, 0.0101, 0.6995]], "relaxed_in": "r²SCAN", "starting_structure": "a calculated one from the Open Quantum Materials Database"}, "ground_state": {"method": "r²SCAN", "program": "dft", "energy_above_hull_meV_per_atom": 14, "magnetic_order": "none"}, "notes_on_the_results": {"notes": ["The conductivity would be 57% higher without four-phonon scattering, and unchanged in the relaxation-time approximation. The rise without four-phonon scattering is more than those collisions' share suggests, partly since it rests on modes with little other scattering, which are sampled coarsely.", "Our own correction for the longest sound waves, which phono3py's mesh samples poorly, gives 8% of the conductivity.", "Tunnelling isn't calculated again for the mean values without four-phonon scattering, with one isotope of each element and in grains, but is held at 0.46 W/(m K).", "By the fitted force constants, the lowest optical mode at Γ is 88 cm⁻¹, moving the atoms mostly perpendicular to c, with 53% of its kinetic energy on Sr, 36% on O and 11% on Cr; and the lowest mode of the waves that double the cell, at the zone-boundary point q = (0, 0, 1), is 60 cm⁻¹, moving the atoms mostly perpendicular to c, with 50% of its kinetic energy on Sr, 36% on O and 14% on Cr.", "At 600 K its phonons are strongly damped. Heat then also shifts their frequencies, which is left out, and can change the value by a third or more.", "A separate calculation of its harmonic spectrum, by frozen waves, found no imaginary mode at its own wavevectors.", "The remaining notes are on the crystal's structure and ground state.", "The crystal lies 14 meV per atom above another structure of this formula, a measured one (COD 9014695) in space group P2_1/c."]}, "run_times": {"this_property": ["Drawing of randomly displaced supercells: 2 s on 4 vCPUs (AMD EPYC).", "r²SCAN single point, 44 runs: from 10 s to 19 s (both of those: 60 atoms, 6 k-points) on 16 vCPUs (AMD EPYC), summing to 10 min.", "r²SCAN single point, 78 runs: from 14 s (36 atoms, 6 k-points) to 34 s (48 atoms, 2×2×2 k-mesh) on 4 vCPUs (AMD EPYC), summing to 31 min.", "r²SCAN DFPT permittivity and Born charges with their ground state (12 atoms, 128 k-points, further k-points of its own for the field's response): 9 s on 16 vCPUs (AMD EPYC).", "phono3py and FourPhonon, phonon Boltzmann transport with three-phonon scattering and randomly sampled four-phonon processes, after a fit of force constants to given forces (12 atoms, 810 three-phonon q-points): 2.7 min on 16 vCPUs (AMD EPYC).", "Together these used 5.5 vCPU-hours."]}}